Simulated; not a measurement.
{"fragment": "SiCl2F", "formula": "SiCl2F", "face": "C54-TiSi₂(111)", "about": "Part of a network of reactions for the thermal atomic layer deposition of TiSi2 on itself. The slab was cut from the crystal at rev-vdW-DF2's lattice (a = 4.805, b = 8.267, c = 8.541 Å), and is 6.9 Å thick, with its lowest 42% of atoms held and Si outermost. In rev-vdW-DF2 it had the lowest surface energy of 26 endings of 9 low-index faces that aren't polar, each in its smallest cell, at chemical potentials midway between those of the film's equilibria with its two neighbouring solids. In rev-vdW-DF2's tests of this slab with Cl, CO and an adatom, a finer k-mesh than the energies' moved an energy of adsorption by up to 0.01 eV (1.1%), a wider cell (where the site was the same) by 0.006 eV (0.5%), and more held layers by 0.04 eV (3.5%), where the percentages are of those energies' mean size. The film is taken to be this form of the crystal, though it may grow in another, or be amorphous.", "method": "Plane-wave PAW DFT. rev-vdW-DF2 made the structures and vibrations, from starts that learned potentials proposed, and r²SCAN+rVV10, optB88-vdW and RPBE are single points on those structures. optB88-vdW is close kin to rev-vdW-DF2, so their agreement shows little, and RPBE has no dispersion, so it binds large fragments too weakly. A star marks what is adsorbed. Each fragment is alone in its cell on a clean face, where a film that grows is crowded and rough. Energies are electronic, with no zero-point energy unless they say so. The slab is Ti24Si48, with its lowest 30 atoms held, in a cell of 1.36 nm² by 22.5 Å, with a dipole correction. Its k-mesh is 2×2 shifted for structures and 3×3 for energies, which are extrapolated from a Gaussian smearing of 0.2 eV. Each energy had a search for lower electronic states. rev-vdW-DF2's also tested for a magnet, and the other methods have spin only where it found one. Free molecules and solids were relaxed in rev-vdW-DF2 too, in cells and meshes of their own, and each method has one cutoff for them and the slab. Atoms count as bonded within 1.22 times the sum of their covalent radii plus 0.1 Å, and hollows of different stacking aren't told apart. Wavenumbers are with the slab held still, so by the reduced mass the stretch of a bond to one of its atoms is too low, by up to about half where that atom is much the lighter.", "search": "The learned potential PET-MAD relaxed 112 starts, which were made by docking it at random sites. It then tried 64 changes to the lowest. Another learned potential relaxed 144 more starts. DFT relaxed 5 of the proposed structures.", "known_errors": ["Against 9 binding energies of H, O and small molecules on Ru, Rh and Ir, derived from measurements, the mean absolute error was 0.33 eV (29% of the mean size) in rev-vdW-DF2, 0.49 (43%) in r²SCAN+rVV10, 0.33 (29%) in optB88-vdW and 0.29 (25%) in RPBE. In rev-vdW-DF2, all of them were too strong. RPBE's error is mostly that of NH₃ and two alkanes, which it binds too weakly or not at all. In rev-vdW-DF2, 7 differences between them of over 0.2 eV (0.61 on average) were 25% off, and 100% had the right sign. So rev-vdW-DF2 missed our pass mark (0.2 eV and 25%, with differences under 50% off and 85% right in sign). Trends between faces are barely tested. No measured case had a halogen, a precursor or a large ligand, or was on Mo or a compound.", "A random 75 early fragments were searched again, about three times as hard and from another seed. In rev-vdW-DF2 that found a state over 0.1 eV lower (3% of a mean formation energy) in 6 of them, by at most 0.8 eV. The larger ones among them had had about 50 to 65 starts on PET-MAD, where later ones have 112."], "first_starts_that_became_something_else_on_PET-MAD": {"SiClF* + Cl*": 2}, "formation_energy_eV": {"reaction": "HF(g) + SiH4(g) + 2 HCl(g) → SiCl2F* + 3.5 H2(g)", "rev-vdW-DF2": -3.61, "r²SCAN+rVV10": -3.69, "optB88-vdW": -3.72, "RPBE": -2.54, "range": "1.18 eV, 35% of their mean size (0.11 eV without RPBE)", "signs": "agree"}, "in_rev-vdW-DF2": {"bonded": "Si to 1 Si and 1 Ti", "bonds_to_the_slab_Å": {"Si2–Ti(s)": [2.61], "Si2–Si(s)": [2.93]}, "own_bonds_Å": {"F1–Si2": 1.62, "Si2–Cl3": 2.13, "Si2–Cl4": 2.12}, "bader_charge_e": -0.51, "bader_charges_e": {"F1": -0.86, "Si2": 1.82, "Cl3": -0.73, "Cl4": -0.74}, "work_function_eV": {"clean": 4.68, "with_it": 5.35}, "d_band_centre_of_the_bonded_atoms_when_clean_eV": 1.13, "largest_move_of_a_slab_atom_Å": 0.06, "wavenumbers_cm-1": "30 36 48 110 113 142 176 230 287 434 455 787", "poses_and_their_eV_above_it_on_the_structures_mesh": [["Si to 1 Si and 1 Ti", 0.0], ["Si to 1 Ti", 0.03], ["Si to 1 Si", 0.31]], "structure_Å": "F1 0.00 0.00 2.46; Si2 1.14 -0.77 1.61; Cl3 2.89 0.05 2.50; Cl4 1.12 -2.71 2.47; Ti(s) 0.74 -0.39 -0.95; Si(s) -0.92 -2.07 -0.01"}, "run_times": ["a search for a fragment's poses with the learned potential PET-MAD (76 atoms): 384 s on 16 vCPUs (AMD EPYC).", "relaxations with a learned potential, and not DFT (76 atoms): 21 s on one shared H100.", "rev-vdW-DF2 relaxation of a slab, 6 runs (72 to 76 atoms): 25 to 96 s each on 16 vCPUs (AMD EPYC).", "rev-vdW-DF2 single point on a slab, with a search for lower electronic states, 3 runs (72 to 76 atoms): 15 to 293 s each on 16 vCPUs (AMD EPYC).", "r²SCAN+rVV10 single point on a slab, with a search for lower electronic states, 2 runs (72 to 76 atoms): 68 to 137 s each on 16 vCPUs (AMD EPYC).", "optB88-vdW single point on a slab, with a search for lower electronic states, 2 runs (72 to 76 atoms): 23 to 35 s each on 16 vCPUs (AMD EPYC).", "RPBE single point on a slab, with a search for lower electronic states, 2 runs (72 to 76 atoms): 31 to 35 s each on 16 vCPUs (AMD EPYC).", "rev-vdW-DF2 force constants of an adsorbate by finite differences in the DFT code (76 atoms): 277 s on 16 vCPUs (AMD EPYC)."]}